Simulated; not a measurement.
{"material": "TiS on Ge(110)", "family": "metallic compounds on silicon and germanium", "design": {"semiconductor": "Ge", "face": "(110)", "contact": "TiS"}, "name": "TiS on Ge(110)", "semiconductor": "Ge", "semiconductor_face": "(110)", "contact": "TiS", "contact_structure": "relaxed from COD 9008918", "contact_space_group": "P6_3/mmc", "spin": "none, so any magnetic order is left out", "terminating_element": null, "segregated_element": null, "method": "Periodic cells of alternating semiconductor and contact, each with two interfaces and its own orientation of the contact, which takes the strain. The learned potential PET-MAD chose each cell's endings and arrangement. Our DFT code then relaxed all but the semiconductor's middle in r²SCAN (PAW, 480 eV). A barrier joins r²SCAN's Fermi level to the bulk's HSE06 band edges through the electrostatic potential in that middle, with spin–orbit coupling in the valence edge. It and the interface energy are means of the cell's two interfaces. The interface energy is against the bulk semiconductor and the strained contact, whose strain energy is the learned potential's, at the chemical potentials given, which are in the middle of any range that is left free, and against the pure element for any added atoms. That with no reservoir has each cell at the potentials that favour it least, of those that the two crystals allow. A relaxation has settled once its forces are under 0.12 eV/Å and the next step promises under 0.03 eV, or once they are under 0.35 eV/Å and two steps have gained under 0.03 eV.", "check_against_measurements": {"summary": "This method failed its comparison with measurements on such contacts. Against published barriers of 12 compound contacts on Si and Ge, half of them sputtered nitrides and most with one reading, it was 0.30 eV off (root mean square). The difference between two contacts was 0.36 eV off, which is worse than the 0.26 eV of predicting none, and had the right sign in only 7 of 18 pairs that differ by 0.2 eV or more. Three of the nitrides, including the worst miss, had an amorphous layer at the interface, which the calculation lacks, but it fails without them too. SiGe and interface energies are unchecked. So these values are this method's, and aren't known to be a real contact's.", "properties": {}}, "known_limit": "In the comparison with measurements, six of the seven contacts on Ge whose electron barriers were calculated under 0.35 eV measure 0.49 to 0.60 eV. So a low calculated electron barrier on Ge, or a high one for holes, is probably not a real contact's.", "notes": ["every interface is clean and at 0 K; the search lets the outer 3 to 4 Å of each crystal mix, which for a reactive metal can take up most or all of the contact, as that may be only 11 Å thick", "the search is short and can miss the lowest arrangement, and the barriers have no image lowering or band bending", "the k-mesh is shifted to leave out the zone's centre, so states at a band's very edge aren't sampled; a negative barrier means that the Fermi level lies in the band, and its size is rough", "VASP supplied the band edges' small steps from the k-mesh to the true extrema, and the spin–orbit shift"], "caution": "Some of these results are doubtful; see the notes after them.", "electron_barrier_eV": 0.47, "hole_barrier_eV": 0.19, "hse06_band_gap_eV": 0.65, "interface_energy_J_per_m2": 1.12, "interface_energy_with_no_reservoir_J_per_m2": 2.44, "values_are": "means over the cells", "cells_without_a_result": 0, "barrier_standard_error_eV": 0.15, "barrier_standard_error_is": "from these cells' scatter", "chemical_potentials_against_the_elements_eV": {"Ge": 0.0, "Ti": -1.59, "S": -1.59}, "cells": [{"contact_face": "(0001)", "contact_strains_percent": [2.4, 0.3], "area_angstrom2": 113.9, "formula": "Ge120S60Ti48", "electron_barrier_eV": 0.74, "hole_barrier_eV": -0.08, "interface_energy_J_per_m2": 1.13, "k_mesh": [4, 2, 1], "largest_force_eV_per_angstrom": 0.072, "relaxation_settled": true, "thickest_mixed_layer_angstrom": 0.0, "contact_atoms": 108, "contact_atoms_over_3.6_angstrom_from_the_semiconductors": 93, "structure_from_the_learned_potential": {"lattice_angstrom": [[-8.027, 5.676, 0.0], [-4.013, -11.351, 0.0], [0.001, 5.476, 39.904]], "species": ["S", "S", "S", "S", "S", "S", "S", "S", "S", "S", "S", "S", "Ti", "Ti", "Ti", "Ti", "Ti", "Ti", "Ti", "Ti", "Ti", "Ti", "Ti", "Ti", "S", "S", "S", "S", "S", "S", "S", "S", "S", "S", "S", "S", "Ge", "Ge", "Ge", "Ge", "Ge", "Ge", "Ge", "Ge", "Ge", "Ge", "Ge", "Ge", "Ge", "Ge", "Ge", "Ge", "Ge", "Ge", "Ge", "Ge", "Ge", "Ge", "Ge", "Ge", "Ge", "Ge", "Ge", "Ge", "Ge", "Ge", "Ge", "Ge", "Ge", "Ge", "Ge", "Ge", "Ge", "Ge", "Ge", "Ge", "Ge", "Ge", "Ge", "Ge", "Ge", "Ge", "Ge", "Ge", "Ge", "Ge", "Ge", "Ge", "Ge", "Ge", "Ge", "Ge", "Ge", "Ge", "Ge", "Ge", "Ge", "Ge", "Ge", "Ge", "Ge", "Ge", "Ge", "Ge", "Ge", "Ge", "Ge", "Ge", "Ge", "Ge", "Ge", "Ge", "Ge", "Ge", "Ge", "Ge", "Ge", "Ge", "Ge", "Ge", "Ge", "Ge", "Ge", "Ge", "Ge", "Ge", "Ge", "Ge", "Ge", "Ge", "Ge", "Ge", "Ge", "Ge", "Ge", "Ge", "Ge", "Ge", "Ge", "Ge", "Ge", "Ge", "Ge", "Ge", "Ge", "Ge", "Ge", "Ge", "Ge", "Ge", "Ge", "Ge", "Ge", "Ge", "Ge", "Ge", "S", "S", "S", "S", "S", "S", "S", "S", "S", "S", "S", "S", "Ti", "Ti", "Ti", "Ti", "Ti", "Ti", "Ti", "Ti", "Ti", "Ti", "Ti", "Ti", "S", "S", "S", "S", "S", "S", "S", "S", "S", "S", "S", "S", "Ti", "Ti", "Ti", "Ti", "Ti", "Ti", "Ti", "Ti", "Ti", "Ti", "Ti", "Ti", "S", "S", "S", "S", "S", "S", "S", "S", "S", "S", "S", "S", "Ti", "Ti", "Ti", "Ti", "Ti", "Ti", "Ti", "Ti", "Ti", "Ti", "Ti", "Ti"], "cartesian_positions_angstrom": [[-5.281, -8.313, -16.822], [-1.899, -3.576, -16.805], [-4.926, -4.997, -16.815], [-4.608, -1.686, -16.796], [-10.618, -4.546, -16.807], [-7.965, -6.43, -16.799], [-10.274, -1.216, -16.811], [-1.577, -0.266, -16.792], [-7.617, -3.113, -16.796], [-4.267, 1.625, -16.779], [-7.27, 0.2, -16.781], [-6.94, 3.505, -16.761], [-3.374, -8.475, -15.228], [-6.071, -6.574, -15.208], [-2.692, -1.843, -15.193], [-2.999, -5.115, -15.189], [-5.712, -3.252, -15.166], [-2.352, 1.486, -15.155], [-8.376, -1.376, -15.161], [-8.726, -4.681, -15.15], [-5.374, 0.036, -15.135], [-5.027, 3.361, -15.116], [-8.058, 1.931, -15.125], [-7.73, 5.258, -15.128], [-4.139, -6.69, -13.844], [-3.454, -0.094, -13.776], [-3.8, -3.4, -13.771], [-6.814, -4.833, -13.77], [-9.52, -2.927, -13.762], [-4.465, -10.012, -13.753], [-6.142, 1.786, -13.729], [-9.164, 0.365, -13.745], [-9.83, -6.242, -13.736], [-7.116, -8.126, -13.713], [-0.813, -1.996, -13.71], [-6.463, -1.54, -13.711], [-4.125, -7.214, -11.58], [-9.768, -2.399, -11.448], [-6.568, -7.852, -11.4], [-1.774, -1.829, -11.461], [-6.101, -1.675, -11.302], [-4.139, -0.216, -10.201], [-7.948, -0.203, -10.184], [-0.211, -0.15, -10.236], [-10.052, -4.543, -10.263], [-7.835, -5.838, -10.2], [-1.764, -4.116, -10.232], [-6.069, -4.019, -10.137], [-3.951, -5.313, -10.089], [-2.196, 1.408, -10.055], [-6.028, 1.326, -9.82], [-3.98, -7.019, -8.128], [-10.059, -2.974, -8.149], [-4.002, -1.455, -8.036], [-8.062, 4.32, -8.052], [-8.075, -1.451, -8.026], [-7.983, -7.051, -8.035], [-1.951, -2.892, -8.052], [-6.012, -8.511, -8.025], [-6.019, 2.926, -8.01], [-6.048, -2.834, -7.985], [-6.02, -4.257, -6.02], [-6.02, 1.419, -6.02], [-2.007, -4.257, -6.02], [-2.007, 1.419, -6.02], [-10.033, -4.257, -6.02], [-4.013, 0.0, -6.02], [-8.027, -5.676, -6.02], [0.0, 0.0, -6.02], [-4.013, -5.676, -6.02], [-8.027, 0.0, -6.02], [-4.013, -1.419, -4.013], [-8.027, -7.095, -4.013], [-8.027, 4.257, -4.013], [-4.013, -7.095, -4.013], [-8.027, -1.419, -4.013], [-6.02, -8.514, -4.013], [-6.02, -2.838, -4.013], [-10.033, -2.838, -4.013], [-2.007, -2.838, -4.013], [-6.02, 2.838, -4.013], [-2.007, 1.419, -2.007], [-6.02, -4.257, -2.007], [-10.033, -4.257, -2.007], [-2.007, -4.257, -2.007], [-6.02, 1.419, -2.007], [-4.013, -5.676, -2.007], [-4.013, 0.0, -2.007], [-8.027, 0.0, -2.007], [0.0, 0.0, -2.007], [-8.027, -5.676, -2.007], [-4.013, -7.095, 0.0], [-4.013, -1.419, 0.0], [-8.027, -1.419, 0.0], [-8.027, 4.257, 0.0], [-8.027, -7.095, 0.0], [-2.007, -2.838, 0.0], [-6.02, -8.514, 0.0], [-6.02, 2.838, 0.0], [-10.033, -2.838, 0.0], [-6.02, -2.838, 0.0], [-2.007, -4.257, 2.007], [-2.007, 1.419, 2.007], [-6.02, 1.419, 2.007], [-10.033, -4.257, 2.007], [-6.02, -4.257, 2.007], [0.0, 0.0, 2.007], [-4.013, -5.676, 2.007], [-8.027, -5.676, 2.007], [-8.027, 0.0, 2.007], [-4.013, 0.0, 2.007], [-8.027, 4.257, 4.013], [-4.013, -7.095, 4.013], [-8.027, -7.095, 4.013], [-8.027, -1.419, 4.013], [-4.013, -1.419, 4.013], [-10.033, -2.838, 4.013], [-2.007, -2.838, 4.013], [-6.02, -2.838, 4.013], [-6.02, 2.838, 4.013], [-6.02, -8.514, 4.013], [-10.033, -4.257, 6.02], [-2.007, -4.257, 6.02], [-6.02, -4.257, 6.02], [-6.02, 1.419, 6.02], [-2.007, 1.419, 6.02], [-8.027, 0.0, 6.02], [0.0, 0.0, 6.02], [-4.013, 0.0, 6.02], [-8.027, -5.676, 6.02], [-4.013, -5.676, 6.02], [-8.042, 4.182, 7.957], [-7.984, -1.458, 7.99], [-5.996, 2.856, 7.978], [-10.052, -2.804, 8.016], [-4.048, -7.063, 8.006], [-6.043, -8.491, 8.031], [-5.979, -2.874, 8.046], [-8.06, -6.982, 8.148], [-2.023, -2.959, 8.148], [-3.986, -1.318, 8.168], [-11.874, -5.698, 9.895], [-6.256, -4.377, 10.036], [-10.098, -4.026, 10.154], [-6.174, 1.651, 10.119], [-7.786, -0.278, 10.142], [-5.757, -9.784, 10.147], [-1.968, -4.677, 10.127], [-4.169, -5.851, 10.169], [-3.96, 0.408, 10.184], [-8.238, -5.815, 10.446], [-4.109, -8.152, 11.326], [-7.346, 3.664, 11.371], [-6.478, -2.28, 11.393], [-1.743, -2.763, 11.61], [-4.048, -1.552, 11.616], [-6.554, 3.94, 13.684], [-7.102, -2.641, 13.698], [-4.746, -7.88, 13.703], [-9.819, -0.773, 13.755], [-7.482, -5.973, 13.764], [-3.813, 2.059, 13.771], [-10.153, -4.081, 13.769], [-6.826, 0.631, 13.78], [-1.135, 0.17, 13.781], [-4.457, -4.539, 13.782], [-1.521, -3.154, 13.885], [-4.125, -1.205, 13.892], [-6.683, -7.724, 15.126], [-9.408, -5.848, 15.126], [-5.744, 2.239, 15.143], [-9.011, -2.512, 15.143], [-6.378, -4.384, 15.155], [-3.696, -6.304, 15.158], [-4.031, -9.611, 15.178], [-8.708, 0.746, 15.206], [-2.986, 0.374, 15.229], [-8.372, 4.121, 15.23], [-6.083, -1.114, 15.236], [-3.42, -2.994, 15.286], [-8.606, -7.567, 16.775], [-8.282, -4.269, 16.782], [-5.6, -6.152, 16.787], [-2.912, -8.04, 16.786], [-4.938, 0.49, 16.818], [-11.268, -5.674, 16.813], [-7.606, 2.357, 16.815], [-5.916, -9.428, 16.818], [-7.958, -0.968, 16.831], [-2.593, -4.751, 16.836], [-2.261, -1.407, 16.852], [-5.306, -2.849, 16.852], [-6.051, -1.074, 18.378], [-8.711, 0.796, 18.382], [-9.058, -2.544, 18.369], [-9.359, -5.833, 18.362], [-5.691, 2.242, 18.371], [-3.373, -2.998, 18.381], [-3.714, -6.324, 18.368], [-4.01, -9.585, 18.366], [-8.356, 4.104, 18.372], [-6.408, -4.441, 18.377], [-6.714, -7.692, 18.367], [-3.039, 0.364, 18.378], [-4.139, -1.234, 19.96], [-6.812, 0.663, 19.96], [-7.156, -2.667, 19.959], [-7.489, -5.978, 19.973], [-3.801, 2.085, 19.967], [-1.459, -3.132, 19.957], [-9.826, -0.783, 19.953], [-10.152, -4.089, 19.956], [-6.47, 3.97, 19.961], [-4.481, -4.57, 19.962], [-4.808, -7.87, 19.961], [-1.116, 0.185, 19.95], [-6.06, -1.083, 21.547], [-8.719, 0.793, 21.541], [-9.067, -2.524, 21.555], [-9.392, -5.811, 21.56], [-5.713, 2.231, 21.549], [-3.358, -2.99, 21.544], [-3.691, -6.325, 21.552], [-4.008, -9.601, 21.553], [-8.365, 4.118, 21.549], [-6.395, -4.411, 21.549], [-6.7, -7.706, 21.56], [-3.013, 0.338, 21.541]]}, "structure_relaxed_in_r2scan": {"lattice_angstrom": [[-8.027, 5.676, 0.0], [-4.013, -11.351, 0.0], [-0.002, 5.474, 39.936]], "species": ["S", "S", "S", "S", "S", "S", "S", "S", "S", "S", "S", "S", "Ti", "Ti", "Ti", "Ti", "Ti", "Ti", "Ti", "Ti", "Ti", "Ti", "Ti", "Ti", "S", "S", "S", "S", "S", "S", "S", "S", "S", "S", "S", "S", "Ge", "Ge", "Ge", "Ge", "Ge", "Ge", "Ge", "Ge", "Ge", "Ge", "Ge", "Ge", "Ge", "Ge", "Ge", "Ge", "Ge", "Ge", "Ge", "Ge", "Ge", "Ge", "Ge", "Ge", "Ge", "Ge", "Ge", "Ge", "Ge", "Ge", "Ge", "Ge", "Ge", "Ge", "Ge", "Ge", "Ge", "Ge", "Ge", "Ge", "Ge", "Ge", "Ge", "Ge", "Ge", "Ge", "Ge", "Ge", "Ge", "Ge", "Ge", "Ge", "Ge", "Ge", "Ge", "Ge", "Ge", "Ge", "Ge", "Ge", "Ge", "Ge", "Ge", "Ge", "Ge", "Ge", "Ge", "Ge", "Ge", "Ge", "Ge", "Ge", "Ge", "Ge", "Ge", "Ge", "Ge", "Ge", "Ge", "Ge", "Ge", "Ge", "Ge", "Ge", "Ge", "Ge", "Ge", "Ge", "Ge", "Ge", "Ge", "Ge", "Ge", "Ge", "Ge", "Ge", "Ge", "Ge", "Ge", "Ge", "Ge", "Ge", "Ge", "Ge", "Ge", "Ge", "Ge", "Ge", "Ge", "Ge", "Ge", "Ge", "Ge", "Ge", "Ge", "Ge", "Ge", "Ge", "Ge", "Ge", "S", "S", "S", "S", "S", "S", "S", "S", "S", "S", "S", "S", "Ti", "Ti", "Ti", "Ti", "Ti", "Ti", "Ti", "Ti", "Ti", "Ti", "Ti", "Ti", "S", "S", "S", "S", "S", "S", "S", "S", "S", "S", "S", "S", "Ti", "Ti", "Ti", "Ti", "Ti", "Ti", "Ti", "Ti", "Ti", "Ti", "Ti", "Ti", "S", "S", "S", "S", "S", "S", "S", "S", "S", "S", "S", "S", "Ti", "Ti", "Ti", "Ti", "Ti", "Ti", "Ti", "Ti", "Ti", "Ti", "Ti", "Ti"], "cartesian_positions_angstrom": [[-5.28, -8.319, -16.813], [-1.9, -3.573, -16.802], [-4.919, -4.994, -16.818], [-4.602, -1.688, -16.799], [-10.614, -4.545, -16.818], [-7.965, -6.43, -16.805], [-10.268, -1.212, -16.812], [-1.579, -0.278, -16.797], [-7.607, -3.112, -16.797], [-4.267, 1.628, -16.781], [-7.26, 0.202, -16.791], [-6.946, 3.506, -16.774], [-3.357, -8.508, -15.232], [-6.082, -6.545, -15.209], [-2.692, -1.849, -15.177], [-3.0, -5.1, -15.177], [-5.697, -3.267, -15.172], [-2.358, 1.461, -15.157], [-8.345, -1.354, -15.168], [-8.73, -4.688, -15.155], [-5.387, 0.046, -15.13], [-5.034, 3.367, -15.109], [-8.048, 1.904, -15.12], [-7.721, 5.287, -15.133], [-4.141, -6.708, -13.847], [-3.453, -0.098, -13.748], [-3.803, -3.411, -13.73], [-6.817, -4.827, -13.746], [-9.516, -2.908, -13.757], [-4.472, -10.003, -13.724], [-6.139, 1.788, -13.69], [-9.162, 0.352, -13.717], [-9.832, -6.235, -13.714], [-7.111, -8.119, -13.707], [-0.804, -1.996, -13.693], [-6.444, -1.551, -13.678], [-4.152, -7.207, -11.58], [-9.81, -2.397, -11.451], [-6.578, -7.847, -11.412], [-1.736, -1.824, -11.491], [-6.101, -1.657, -11.294], [-4.135, -0.193, -10.169], [-7.987, -0.227, -10.188], [-0.183, -0.163, -10.25], [-10.049, -4.523, -10.234], [-7.839, -5.82, -10.191], [-1.772, -4.093, -10.242], [-6.057, -4.022, -10.139], [-3.942, -5.318, -10.087], [-2.172, 1.409, -10.072], [-6.058, 1.169, -9.587], [-3.976, -7.024, -8.124], [-10.054, -2.967, -8.13], [-4.011, -1.469, -8.013], [-8.092, 4.342, -8.055], [-8.064, -1.458, -8.008], [-7.95, -7.044, -8.037], [-1.958, -2.894, -8.048], [-6.005, -8.52, -8.026], [-6.025, 2.991, -8.0], [-6.053, -2.844, -7.986], [-6.02, -4.257, -6.02], [-6.02, 1.419, -6.02], [-2.007, -4.257, -6.02], [-2.007, 1.419, -6.02], [-10.033, -4.257, -6.02], [-4.013, 0.0, -6.02], [-8.027, -5.676, -6.02], [0.0, 0.0, -6.02], [-4.013, -5.676, -6.02], [-8.027, 0.0, -6.02], [-4.013, -1.419, -4.013], [-8.027, -7.095, -4.013], [-8.027, 4.257, -4.013], [-4.013, -7.095, -4.013], [-8.027, -1.419, -4.013], [-6.02, -8.514, -4.013], [-6.02, -2.838, -4.013], [-10.033, -2.838, -4.013], [-2.007, -2.838, -4.013], [-6.02, 2.838, -4.013], [-2.007, 1.419, -2.007], [-6.02, -4.257, -2.007], [-10.033, -4.257, -2.007], [-2.007, -4.257, -2.007], [-6.02, 1.419, -2.007], [-4.013, -5.676, -2.007], [-4.013, 0.0, -2.007], [-8.027, 0.0, -2.007], [0.0, 0.0, -2.007], [-8.027, -5.676, -2.007], [-4.013, -7.095, 0.0], [-4.013, -1.419, 0.0], [-8.027, -1.419, 0.0], [-8.027, 4.257, 0.0], [-8.027, -7.095, 0.0], [-2.007, -2.838, 0.0], [-6.02, -8.514, 0.0], [-6.02, 2.838, 0.0], [-10.033, -2.838, 0.0], [-6.02, -2.838, 0.0], [-2.007, -4.257, 2.007], [-2.007, 1.419, 2.007], [-6.02, 1.419, 2.007], [-10.033, -4.257, 2.007], [-6.02, -4.257, 2.007], [0.0, 0.0, 2.007], [-4.013, -5.676, 2.007], [-8.027, -5.676, 2.007], [-8.027, 0.0, 2.007], [-4.013, 0.0, 2.007], [-8.027, 4.257, 4.013], [-4.013, -7.095, 4.013], [-8.027, -7.095, 4.013], [-8.027, -1.419, 4.013], [-4.013, -1.419, 4.013], [-10.033, -2.838, 4.013], [-2.007, -2.838, 4.013], [-6.02, -2.838, 4.013], [-6.02, 2.838, 4.013], [-6.02, -8.514, 4.013], [-10.033, -4.257, 6.02], [-2.007, -4.257, 6.02], [-6.02, -4.257, 6.02], [-6.02, 1.419, 6.02], [-2.007, 1.419, 6.02], [-8.027, 0.0, 6.02], [0.0, 0.0, 6.02], [-4.013, 0.0, 6.02], [-8.027, -5.676, 6.02], [-4.013, -5.676, 6.02], [-8.04, 4.174, 7.95], [-7.981, -1.468, 7.982], [-5.992, 2.857, 7.977], [-10.063, -2.796, 8.021], [-4.047, -7.054, 7.994], [-6.034, -8.486, 8.025], [-5.973, -2.874, 8.04], [-8.058, -6.976, 8.158], [-2.021, -2.956, 8.139], [-3.988, -1.32, 8.158], [-11.868, -5.711, 9.902], [-6.249, -4.376, 10.024], [-10.137, -4.016, 10.165], [-6.181, 1.646, 10.106], [-7.773, -0.273, 10.112], [-5.746, -9.802, 10.124], [-1.968, -4.69, 10.132], [-4.166, -5.858, 10.163], [-3.958, 0.427, 10.192], [-8.237, -5.796, 10.475], [-4.12, -8.162, 11.307], [-7.35, 3.66, 11.37], [-6.462, -2.295, 11.391], [-1.756, -2.78, 11.602], [-4.037, -1.534, 11.618], [-6.565, 3.922, 13.672], [-7.085, -2.627, 13.682], [-4.72, -7.89, 13.659], [-9.823, -0.767, 13.692], [-7.483, -5.977, 13.739], [-3.811, 2.051, 13.722], [-10.15, -4.085, 13.741], [-6.828, 0.644, 13.734], [-1.143, 0.15, 13.744], [-4.455, -4.524, 13.727], [-1.52, -3.138, 13.866], [-4.124, -1.221, 13.891], [-6.679, -7.736, 15.099], [-9.418, -5.851, 15.114], [-5.713, 2.208, 15.141], [-9.018, -2.489, 15.117], [-6.36, -4.406, 15.134], [-3.689, -6.272, 15.137], [-4.044, -9.639, 15.155], [-8.723, 0.731, 15.182], [-2.997, 0.384, 15.211], [-8.367, 4.135, 15.232], [-6.097, -1.07, 15.22], [-3.394, -3.034, 15.288], [-8.604, -7.574, 16.783], [-8.279, -4.255, 16.778], [-5.59, -6.157, 16.786], [-2.92, -8.039, 16.785], [-4.935, 0.486, 16.828], [-11.269, -5.672, 16.816], [-7.605, 2.35, 16.809], [-5.916, -9.434, 16.81], [-7.962, -0.962, 16.825], [-2.589, -4.758, 16.84], [-2.259, -1.407, 16.84], [-5.301, -2.849, 16.831], [-6.051, -1.098, 18.386], [-8.707, 0.796, 18.391], [-9.065, -2.536, 18.364], [-9.362, -5.824, 18.359], [-5.708, 2.233, 18.375], [-3.375, -2.986, 18.389], [-3.707, -6.33, 18.371], [-4.016, -9.586, 18.371], [-8.363, 4.092, 18.376], [-6.402, -4.427, 18.365], [-6.701, -7.701, 18.363], [-3.024, 0.346, 18.39], [-4.141, -1.236, 19.973], [-6.814, 0.649, 19.976], [-7.163, -2.674, 19.973], [-7.484, -5.977, 19.974], [-3.801, 2.079, 19.97], [-1.462, -3.138, 19.973], [-9.826, -0.786, 19.972], [-10.155, -4.086, 19.969], [-6.468, 3.969, 19.97], [-4.484, -4.568, 19.973], [-4.805, -7.872, 19.975], [-1.113, 0.182, 19.967], [-6.048, -1.107, 21.568], [-8.717, 0.795, 21.562], [-9.07, -2.528, 21.579], [-9.38, -5.818, 21.572], [-5.707, 2.233, 21.561], [-3.368, -2.979, 21.564], [-3.695, -6.327, 21.573], [-4.019, -9.602, 21.573], [-8.365, 4.106, 21.572], [-6.393, -4.406, 21.569], [-6.71, -7.718, 21.565], [-3.011, 0.332, 21.555]]}}, {"contact_face": "(0001)", "contact_strains_percent": [2.4, 0.3], "area_angstrom2": 113.9, "formula": "Ge127S72Ti61", "electron_barrier_eV": 0.44, "hole_barrier_eV": 0.22, "interface_energy_J_per_m2": 1.06, "rough_electron_barriers_at_the_semiconductors_upper_and_lower_faces_from_the_field_in_its_middle_eV": [0.2, 0.67], "k_mesh": [6, 2, 1], "largest_force_eV_per_angstrom": 0.071, "relaxation_settled": true, "thickest_mixed_layer_angstrom": 0.0, "contact_atoms": 133, "contact_atoms_over_3.6_angstrom_from_the_semiconductors": 109, "structure_from_the_learned_potential": {"lattice_angstrom": [[0.0, 5.676, 0.0], [-20.067, 0.0, 0.0], [4.502, -0.927, 44.032]], "species": ["S", "S", "S", "S", "S", "S", "S", "S", "S", "S", "S", "S", "Ti", "Ti", "Ti", "Ti", "Ti", "Ti", "Ti", "Ti", "Ti", "Ti", "Ti", "Ti", "S", "S", "S", "S", "S", "S", "S", "S", "S", "S", "S", "S", "Ti", "Ge", "Ge", "Ge", "Ge", "Ge", "Ge", "Ge", "Ge", "Ge", "Ge", "Ge", "Ge", "Ge", "Ge", "Ge", "Ge", "Ge", "Ge", "Ge", "Ge", "Ge", "Ge", "Ge", "Ge", "Ge", "Ge", "Ge", "Ge", "Ge", "Ge", "Ge", "Ge", "Ge", "Ge", "Ge", "Ge", "Ge", "Ge", "Ge", "Ge", "Ge", "Ge", "Ge", "Ge", "Ge", "Ge", "Ge", "Ge", "Ge", "Ge", "Ge", "Ge", "Ge", "Ge", "Ge", "Ge", "Ge", "Ge", "Ge", "Ge", "Ge", "Ge", "Ge", "Ge", "Ge", "Ge", "Ge", "Ge", "Ge", "Ge", "Ge", "Ge", "Ge", "Ge", "Ge", "Ge", "Ge", "Ge", "Ge", "Ge", "Ge", "Ge", "Ge", "Ge", "Ge", "Ge", "Ge", "Ge", "Ge", "Ge", "Ge", "Ge", "Ge", "Ge", "Ge", "Ge", "Ge", "Ge", "Ge", "Ge", "Ge", "Ge", "Ge", "Ge", "Ge", "Ge", "Ge", "Ge", "Ge", "Ge", "Ge", "Ge", "Ge", "Ge", "Ge", "Ge", "Ge", "Ge", "Ge", "Ge", "Ge", "Ge", "Ge", "Ge", "Ge", "Ge", "Ge", "S", "S", "S", "S", "S", "S", "S", "S", "S", "S", "S", "S", "Ti", "Ti", "Ti", "Ti", "Ti", "Ti", "Ti", "Ti", "Ti", "Ti", "Ti", "Ti", "S", "S", "S", "S", "S", "S", "S", "S", "S", "S", "S", "S", "Ti", "Ti", "Ti", "Ti", "Ti", "Ti", "Ti", "Ti", "Ti", "Ti", "Ti", "Ti", "S", "S", "S", "S", "S", "S", "S", "S", "S", "S", "S", "S", "Ti", "Ti", "Ti", "Ti", "Ti", "Ti", "Ti", "Ti", "Ti", "Ti", "Ti", "Ti", "S", "S", "S", "S", "S", "S", "S", "S", "S", "S", "S", "S", "Ti", "Ti", "Ti", "Ti", "Ti", "Ti", "Ti", "Ti", "Ti", "Ti", "Ti", "Ti"], "cartesian_positions_angstrom": [[-12.901, 3.074, -17.161], [-2.907, 3.051, -17.15], [-11.22, 0.237, -17.141], [-4.588, 0.202, -17.13], [-9.551, 3.047, -17.127], [-1.212, 0.236, -17.124], [-19.608, 3.053, -17.113], [-6.248, 3.023, -17.104], [-16.263, 3.069, -17.1], [-14.581, 0.25, -17.104], [-7.9, 0.192, -17.093], [-17.938, 0.241, -17.068], [-1.22, 3.985, -15.545], [-11.249, 3.993, -15.542], [-2.902, 1.16, -15.53], [-14.544, 3.994, -15.513], [-12.856, 1.208, -15.512], [-4.574, 3.984, -15.494], [-9.595, 1.15, -15.475], [-17.95, 3.984, -15.468], [-7.905, 3.974, -15.439], [-6.24, 1.107, -15.437], [-19.64, 1.185, -15.442], [-16.235, 1.204, -15.433], [-2.908, 4.925, -14.144], [-4.561, 2.08, -14.094], [-12.881, 4.975, -14.061], [-7.904, 2.057, -14.054], [-9.602, 4.91, -14.048], [-1.31, 2.1, -14.049], [-16.226, 4.924, -14.058], [-14.502, 2.113, -14.045], [-19.658, 4.919, -14.042], [-6.213, 4.858, -14.026], [-11.22, 2.125, -14.013], [-17.943, 2.094, -14.001], [-11.346, 3.998, -12.401], [-2.218, 3.065, -12.028], [-13.743, 3.016, -11.853], [-20.039, 4.149, -11.814], [-15.915, 4.215, -11.811], [-17.959, 2.86, -11.78], [-5.792, 3.986, -11.48], [-9.739, 0.002, -11.23], [-10.602, 2.161, -10.55], [-7.521, 5.404, -10.235], [-12.144, 5.386, -10.221], [-2.056, 1.358, -10.172], [-4.144, 5.624, -10.18], [-5.957, 1.679, -10.128], [-13.952, 1.399, -10.024], [-0.015, 0.033, -9.96], [-15.999, 0.068, -9.927], [-18.048, 1.35, -9.895], [-10.018, 2.806, -8.161], [-2.088, 2.777, -8.091], [-8.01, 4.28, -8.058], [-4.048, 4.305, -8.055], [-13.959, 2.828, -8.011], [-11.974, 4.285, -8.017], [-0.056, 4.217, -8.012], [-15.998, 4.227, -8.003], [-18.057, 2.872, -7.988], [-6.024, 2.853, -7.978], [-14.047, 1.419, -6.02], [-10.033, 1.419, -6.02], [-6.02, 1.419, -6.02], [-2.007, 1.419, -6.02], [-18.06, 1.419, -6.02], [-12.04, 0.0, -6.02], [-8.027, 0.0, -6.02], [-4.013, 0.0, -6.02], [0.0, 0.0, -6.02], [-16.053, 0.0, -6.02], [-12.04, 4.257, -4.013], [-8.027, 4.257, -4.013], [-4.013, 4.257, -4.013], [0.0, 4.257, -4.013], [-16.053, 4.257, -4.013], [-10.033, 2.838, -4.013], [-6.02, 2.838, -4.013], [-2.007, 2.838, -4.013], [-18.06, 2.838, -4.013], [-14.047, 2.838, -4.013], [-10.033, 1.419, -2.007], [-6.02, 1.419, -2.007], [-2.007, 1.419, -2.007], [-18.06, 1.419, -2.007], [-14.047, 1.419, -2.007], [-8.027, 0.0, -2.007], [-4.013, 0.0, -2.007], [0.0, 0.0, -2.007], [-16.053, 0.0, -2.007], [-12.04, 0.0, -2.007], [-8.027, 4.257, 0.0], [-4.013, 4.257, 0.0], [0.0, 4.257, 0.0], [-16.053, 4.257, 0.0], [-12.04, 4.257, 0.0], [-6.02, 2.838, 0.0], [-2.007, 2.838, 0.0], [-18.06, 2.838, 0.0], [-14.047, 2.838, 0.0], [-10.033, 2.838, 0.0], [-6.02, 1.419, 2.007], [-2.007, 1.419, 2.007], [-18.06, 1.419, 2.007], [-14.047, 1.419, 2.007], [-10.033, 1.419, 2.007], [-4.013, 0.0, 2.007], [0.0, 0.0, 2.007], [-16.053, 0.0, 2.007], [-12.04, 0.0, 2.007], [-8.027, 0.0, 2.007], [-4.013, 4.257, 4.013], [0.0, 4.257, 4.013], [-16.053, 4.257, 4.013], [-12.04, 4.257, 4.013], [-8.027, 4.257, 4.013], [-2.007, 2.838, 4.013], [-18.06, 2.838, 4.013], [-14.047, 2.838, 4.013], [-10.033, 2.838, 4.013], [-6.02, 2.838, 4.013], [-2.007, 1.419, 6.02], [-18.06, 1.419, 6.02], [-14.047, 1.419, 6.02], [-10.033, 1.419, 6.02], [-6.02, 1.419, 6.02], [0.0, 0.0, 6.02], [-16.053, 0.0, 6.02], [-12.04, 0.0, 6.02], [-8.027, 0.0, 6.02], [-4.013, 0.0, 6.02], [-0.002, 4.248, 8.006], [-4.019, 4.25, 8.019], [-16.049, 4.246, 8.022], [-2.009, 2.844, 8.01], [-18.061, 2.842, 8.012], [-6.035, 2.84, 8.038], [-14.032, 2.832, 8.048], [-8.044, 4.277, 8.071], [-12.029, 4.281, 8.079], [-10.038, 2.809, 8.081], [-0.008, 5.681, 9.989], [-1.985, 1.409, 9.995], [-3.972, 5.688, 10.006], [-18.095, 1.405, 9.998], [-16.108, 5.681, 10.014], [-5.972, 1.404, 10.044], [-14.099, 1.391, 10.06], [-7.997, 0.015, 10.12], [-12.067, 5.672, 10.149], [-10.032, 1.446, 10.172], [-0.005, 4.252, 11.973], [-3.919, 4.26, 11.998], [-1.961, 2.818, 11.995], [-18.116, 2.815, 11.999], [-16.153, 4.256, 12.013], [-5.898, 2.819, 12.056], [-14.174, 2.804, 12.08], [-7.908, 4.257, 12.159], [-12.149, 4.236, 12.21], [-10.001, 2.83, 12.289], [-3.534, 4.969, 14.261], [-16.621, 4.968, 14.27], [-0.038, 4.972, 14.245], [-18.372, 2.148, 14.29], [-5.227, 2.14, 14.323], [-1.782, 2.149, 14.287], [-14.943, 2.135, 14.346], [-6.936, 4.958, 14.384], [-13.253, 4.953, 14.424], [-8.52, 2.099, 14.533], [-11.7, 2.093, 14.579], [-10.104, 4.955, 14.608], [-1.772, 0.193, 15.671], [-18.382, 0.198, 15.678], [-5.158, 0.225, 15.749], [-0.044, 3.069, 15.701], [-3.485, 3.074, 15.724], [-16.682, 3.078, 15.74], [-15.028, 0.229, 15.778], [-6.793, 3.089, 15.855], [-13.407, 3.093, 15.894], [-8.417, 0.226, 15.946], [-11.768, 0.211, 15.978], [-10.089, 3.056, 16.011], [-0.05, 1.131, 17.302], [-3.415, 1.146, 17.343], [-1.739, 3.986, 17.331], [-16.764, 1.154, 17.364], [-18.433, 3.991, 17.34], [-5.077, 4.013, 17.418], [-15.112, 4.018, 17.448], [-6.724, 1.17, 17.488], [-13.461, 1.169, 17.516], [-8.397, 4.005, 17.562], [-11.782, 3.998, 17.582], [-10.086, 1.152, 17.595], [-16.8, 3.052, 18.961], [-15.154, 0.235, 19.015], [-0.05, 3.039, 18.902], [-18.452, 0.219, 18.923], [-3.382, 3.047, 18.938], [-1.719, 0.216, 18.909], [-6.693, 3.072, 19.039], [-5.031, 0.229, 18.99], [-10.081, 3.079, 19.094], [-8.371, 0.24, 19.08], [-13.489, 3.075, 19.059], [-11.798, 0.241, 19.088], [-15.153, 2.13, 20.612], [-13.478, 4.981, 20.634], [-18.469, 2.112, 20.546], [-16.815, 4.956, 20.576], [-1.711, 2.112, 20.527], [-0.056, 4.948, 20.521], [-5.028, 2.125, 20.589], [-3.366, 4.953, 20.548], [-8.388, 2.149, 20.644], [-6.7, 4.975, 20.624], [-11.787, 2.152, 20.646], [-10.087, 4.993, 20.651], [-16.822, 3.06, 22.175], [-15.152, 0.229, 22.192], [-0.061, 3.056, 22.142], [-18.479, 0.217, 22.156], [-3.355, 3.059, 22.15], [-1.706, 0.218, 22.138], [-6.694, 3.065, 22.19], [-5.015, 0.224, 22.171], [-10.09, 3.074, 22.207], [-8.39, 0.235, 22.204], [-13.473, 3.072, 22.201], [-11.784, 0.24, 22.207], [-15.134, 3.999, 23.772], [-13.456, 1.168, 23.78], [-18.477, 3.99, 23.758], [-16.808, 1.156, 23.769], [-1.72, 3.998, 23.74], [-0.07, 1.155, 23.747], [-5.027, 3.996, 23.752], [-3.368, 1.162, 23.743], [-8.398, 3.994, 23.769], [-6.705, 1.155, 23.765], [-11.779, 4.007, 23.776], [-10.092, 1.163, 23.78], [-16.788, 3.067, 25.358], [-15.105, 0.224, 25.366], [-0.093, 3.049, 25.348], [-18.478, 0.215, 25.347], [-3.371, 3.058, 25.353], [-1.741, 0.212, 25.349], [-6.698, 3.072, 25.342], [-5.021, 0.218, 25.346], [-10.101, 3.09, 25.363], [-8.401, 0.227, 25.348], [-13.44, 3.086, 25.38], [-11.778, 0.234, 25.378]]}, "structure_relaxed_in_r2scan": {"lattice_angstrom": [[0.0, 5.676, 0.0], [-20.067, 0.0, 0.0], [4.483, -0.909, 43.99]], "species": ["S", "S", "S", "S", "S", "S", "S", "S", "S", "S", "S", "S", "Ti", "Ti", "Ti", "Ti", "Ti", "Ti", "Ti", "Ti", "Ti", "Ti", "Ti", "Ti", "S", "S", "S", "S", "S", "S", "S", "S", "S", "S", "S", "S", "Ti", "Ge", "Ge", "Ge", "Ge", "Ge", "Ge", "Ge", "Ge", "Ge", "Ge", "Ge", "Ge", "Ge", "Ge", "Ge", "Ge", "Ge", "Ge", "Ge", "Ge", "Ge", "Ge", "Ge", "Ge", "Ge", "Ge", "Ge", "Ge", "Ge", "Ge", "Ge", "Ge", "Ge", "Ge", "Ge", "Ge", "Ge", "Ge", "Ge", "Ge", "Ge", "Ge", "Ge", "Ge", "Ge", "Ge", "Ge", "Ge", "Ge", "Ge", "Ge", "Ge", "Ge", "Ge", "Ge", "Ge", "Ge", "Ge", "Ge", "Ge", "Ge", "Ge", "Ge", "Ge", "Ge", "Ge", "Ge", "Ge", "Ge", "Ge", "Ge", "Ge", "Ge", "Ge", "Ge", "Ge", "Ge", "Ge", "Ge", "Ge", "Ge", "Ge", "Ge", "Ge", "Ge", "Ge", "Ge", "Ge", "Ge", "Ge", "Ge", "Ge", "Ge", "Ge", "Ge", "Ge", "Ge", "Ge", "Ge", "Ge", "Ge", "Ge", "Ge", "Ge", "Ge", "Ge", "Ge", "Ge", "Ge", "Ge", "Ge", "Ge", "Ge", "Ge", "Ge", "Ge", "Ge", "Ge", "Ge", "Ge", "Ge", "Ge", "Ge", "Ge", "Ge", "Ge", "Ge", "S", "S", "S", "S", "S", "S", "S", "S", "S", "S", "S", "S", "Ti", "Ti", "Ti", "Ti", "Ti", "Ti", "Ti", "Ti", "Ti", "Ti", "Ti", "Ti", "S", "S", "S", "S", "S", "S", "S", "S", "S", "S", "S", "S", "Ti", "Ti", "Ti", "Ti", "Ti", "Ti", "Ti", "Ti", "Ti", "Ti", "Ti", "Ti", "S", "S", "S", "S", "S", "S", "S", "S", "S", "S", "S", "S", "Ti", "Ti", "Ti", "Ti", "Ti", "Ti", "Ti", "Ti", "Ti", "Ti", "Ti", "Ti", "S", "S", "S", "S", "S", "S", "S", "S", "S", "S", "S", "S", "Ti", "Ti", "Ti", "Ti", "Ti", "Ti", "Ti", "Ti", "Ti", "Ti", "Ti", "Ti"], "cartesian_positions_angstrom": [[-12.886, 3.048, -17.116], [-2.885, 3.024, -17.131], [-11.195, 0.204, -17.098], [-4.579, 0.191, -17.107], [-9.529, 3.018, -17.1], [-1.2, 0.219, -17.108], [-19.598, 3.045, -17.097], [-6.229, 3.004, -17.088], [-16.246, 3.059, -17.077], [-14.561, 0.228, -17.069], [-7.88, 0.184, -17.062], [-17.925, 0.222, -17.053], [-1.19, 3.974, -15.526], [-11.222, 3.927, -15.491], [-2.889, 1.161, -15.5], [-14.539, 3.996, -15.487], [-12.861, 1.166, -15.477], [-4.568, 3.97, -15.465], [-9.531, 1.158, -15.43], [-17.952, 3.989, -15.453], [-7.875, 3.937, -15.417], [-6.242, 1.095, -15.383], [-19.615, 1.144, -15.441], [-16.232, 1.175, -15.418], [-2.88, 4.899, -14.13], [-4.536, 2.091, -14.036], [-12.863, 4.932, -14.02], [-7.893, 2.054, -13.955], [-9.579, 4.88, -14.022], [-1.288, 2.096, -14.023], [-16.216, 4.905, -14.019], [-14.49, 2.104, -14.015], [-19.649, 4.904, -13.999], [-6.189, 4.82, -13.946], [-11.222, 2.082, -13.963], [-17.934, 2.091, -13.986], [-11.339, 3.952, -12.374], [-2.177, 3.038, -12.017], [-13.743, 3.005, -11.835], [-20.015, 4.115, -11.776], [-15.92, 4.176, -11.778], [-17.952, 2.836, -11.764], [-5.816, 4.027, -11.423], [-9.754, -0.004, -11.269], [-10.691, 2.105, -10.472], [-7.555, 5.417, -10.211], [-12.154, 5.45, -10.199], [-2.066, 1.345, -10.156], [-4.181, 5.647, -10.158], [-5.994, 1.71, -10.154], [-14.023, 1.389, -10.008], [-0.025, 0.022, -9.954], [-16.047, 0.043, -9.915], [-18.073, 1.345, -9.877], [-10.016, 2.82, -8.134], [-2.092, 2.778, -8.088], [-8.009, 4.276, -8.028], [-4.049, 4.302, -8.048], [-13.975, 2.828, -8.012], [-11.992, 4.291, -8.027], [-0.062, 4.208, -8.008], [-16.01, 4.215, -7.989], [-18.066, 2.874, -7.98], [-6.028, 2.864, -7.971], [-14.047, 1.419, -6.02], [-10.033, 1.419, -6.02], [-6.02, 1.419, -6.02], [-2.007, 1.419, -6.02], [-18.06, 1.419, -6.02], [-12.04, 0.0, -6.02], [-8.027, 0.0, -6.02], [-4.013, 0.0, -6.02], [0.0, 0.0, -6.02], [-16.053, 0.0, -6.02], [-12.04, 4.257, -4.013], [-8.027, 4.257, -4.013], [-4.013, 4.257, -4.013], [0.0, 4.257, -4.013], [-16.053, 4.257, -4.013], [-10.033, 2.838, -4.013], [-6.02, 2.838, -4.013], [-2.007, 2.838, -4.013], [-18.06, 2.838, -4.013], [-14.047, 2.838, -4.013], [-10.033, 1.419, -2.007], [-6.02, 1.419, -2.007], [-2.007, 1.419, -2.007], [-18.06, 1.419, -2.007], [-14.047, 1.419, -2.007], [-8.027, 0.0, -2.007], [-4.013, 0.0, -2.007], [0.0, 0.0, -2.007], [-16.053, 0.0, -2.007], [-12.04, 0.0, -2.007], [-8.027, 4.257, 0.0], [-4.013, 4.257, 0.0], [0.0, 4.257, 0.0], [-16.053, 4.257, 0.0], [-12.04, 4.257, 0.0], [-6.02, 2.838, 0.0], [-2.007, 2.838, 0.0], [-18.06, 2.838, 0.0], [-14.047, 2.838, 0.0], [-10.033, 2.838, 0.0], [-6.02, 1.419, 2.007], [-2.007, 1.419, 2.007], [-18.06, 1.419, 2.007], [-14.047, 1.419, 2.007], [-10.033, 1.419, 2.007], [-4.013, 0.0, 2.007], [0.0, 0.0, 2.007], [-16.053, 0.0, 2.007], [-12.04, 0.0, 2.007], [-8.027, 0.0, 2.007], [-4.013, 4.257, 4.013], [0.0, 4.257, 4.013], [-16.053, 4.257, 4.013], [-12.04, 4.257, 4.013], [-8.027, 4.257, 4.013], [-2.007, 2.838, 4.013], [-18.06, 2.838, 4.013], [-14.047, 2.838, 4.013], [-10.033, 2.838, 4.013], [-6.02, 2.838, 4.013], [-2.007, 1.419, 6.02], [-18.06, 1.419, 6.02], [-14.047, 1.419, 6.02], [-10.033, 1.419, 6.02], [-6.02, 1.419, 6.02], [0.0, 0.0, 6.02], [-16.053, 0.0, 6.02], [-12.04, 0.0, 6.02], [-8.027, 0.0, 6.02], [-4.013, 0.0, 6.02], [0.005, 4.243, 8.002], [-4.011, 4.243, 8.016], [-16.044, 4.243, 8.024], [-2.002, 2.851, 8.005], [-18.055, 2.85, 8.008], [-6.023, 2.842, 8.042], [-14.03, 2.836, 8.058], [-8.034, 4.267, 8.077], [-12.025, 4.279, 8.093], [-10.033, 2.808, 8.085], [0.003, 5.693, 9.969], [-1.979, 1.408, 9.98], [-3.966, 5.693, 9.991], [-18.08, 1.407, 9.986], [-16.089, 5.692, 10.005], [-5.965, 1.398, 10.042], [-14.081, 1.393, 10.072], [-7.993, 0.015, 10.118], [-12.044, 5.677, 10.167], [-10.013, 1.449, 10.17], [-0.004, 4.272, 11.945], [-3.874, 4.269, 11.969], [-1.935, 2.829, 11.957], [-18.138, 2.829, 11.965], [-16.191, 4.264, 11.986], [-5.84, 2.845, 12.017], [-14.209, 2.846, 12.051], [-7.879, 4.216, 12.115], [-12.14, 4.207, 12.2], [-9.98, 2.807, 12.297], [-3.54, 4.96, 14.234], [-16.614, 4.962, 14.247], [-0.039, 4.957, 14.218], [-18.361, 2.144, 14.254], [-5.253, 2.137, 14.275], [-1.788, 2.144, 14.248], [-14.918, 2.134, 14.297], [-6.963, 4.964, 14.317], [-13.234, 4.959, 14.376], [-8.534, 2.094, 14.453], [-11.704, 2.095, 14.491], [-10.119, 4.989, 14.522], [-1.766, 0.196, 15.642], [-18.396, 0.2, 15.65], [-5.178, 0.226, 15.706], [-0.044, 3.059, 15.673], [-3.494, 3.057, 15.691], [-16.674, 3.066, 15.71], [-15.009, 0.234, 15.743], [-6.821, 3.088, 15.811], [-13.393, 3.087, 15.865], [-8.436, 0.238, 15.902], [-11.769, 0.239, 15.943], [-10.1, 3.079, 15.935], [-0.052, 1.137, 17.286], [-3.427, 1.146, 17.316], [-1.744, 3.98, 17.306], [-16.754, 1.156, 17.341], [-18.43, 3.985, 17.318], [-5.096, 4.003, 17.377], [-15.095, 4.012, 17.413], [-6.75, 1.174, 17.445], [-13.439, 1.177, 17.485], [-8.417, 4.008, 17.509], [-11.77, 4.006, 17.534], [-10.091, 1.182, 17.544], [-16.788, 3.054, 18.924], [-15.134, 0.235, 18.97], [-0.056, 3.034, 18.872], [-18.447, 0.227, 18.883], [-3.4, 3.046, 18.898], [-1.733, 0.224, 18.869], [-6.726, 3.074, 18.993], [-5.06, 0.227, 18.939], [-10.087, 3.099, 19.063], [-8.397, 0.236, 19.04], [-13.459, 3.081, 19.024], [-11.777, 0.242, 19.058], [-15.139, 2.129, 20.58], [-13.466, 4.978, 20.615], [-18.467, 2.114, 20.517], [-16.807, 4.959, 20.545], [-1.721, 2.112, 20.501], [-0.06, 4.952, 20.496], [-5.043, 2.119, 20.555], [-3.38, 4.953, 20.518], [-8.396, 2.14, 20.619], [-6.714, 4.967, 20.595], [-11.778, 2.146, 20.627], [-10.085, 4.987, 20.638], [-16.814, 3.058, 22.138], [-15.143, 0.238, 22.163], [-0.069, 3.051, 22.106], [-18.475, 0.221, 22.121], [-3.37, 3.054, 22.118], [-1.719, 0.218, 22.107], [-6.707, 3.053, 22.163], [-5.034, 0.226, 22.141], [-10.087, 3.064, 22.189], [-8.392, 0.247, 22.186], [-13.464, 3.064, 22.177], [-11.78, 0.257, 22.192], [-15.131, 4.007, 23.736], [-13.452, 1.176, 23.765], [-18.478, 3.992, 23.712], [-16.807, 1.16, 23.736], [-1.726, 3.995, 23.702], [-0.074, 1.154, 23.714], [-5.037, 3.996, 23.722], [-3.378, 1.161, 23.719], [-8.394, 4.001, 23.745], [-6.709, 1.158, 23.748], [-11.773, 4.015, 23.754], [-10.087, 1.173, 23.772], [-16.796, 3.081, 25.324], [-15.111, 0.216, 25.347], [-0.087, 3.07, 25.324], [-18.486, 0.184, 25.319], [-3.381, 3.069, 25.331], [-1.742, 0.188, 25.333], [-6.71, 3.085, 25.332], [-5.034, 0.192, 25.332], [-10.091, 3.101, 25.347], [-8.397, 0.208, 25.341], [-13.438, 3.107, 25.356], [-11.769, 0.216, 25.37]]}}, {"contact_face": "(0001)", "contact_strains_percent": [0.3, -1.7], "area_angstrom2": 91.1, "formula": "Ge104S60Ti50", "electron_barrier_eV": 0.23, "hole_barrier_eV": 0.43, "interface_energy_J_per_m2": 1.16, "k_mesh": [6, 2, 1], "largest_force_eV_per_angstrom": 0.092, "relaxation_settled": true, "thickest_mixed_layer_angstrom": 0.0, "contact_atoms": 110, "contact_atoms_over_3.6_angstrom_from_the_semiconductors": 90, "structure_from_the_learned_potential": {"lattice_angstrom": [[0.0, 5.676, 0.0], [-16.053, 0.0, 0.0], [4.285, -0.941, 44.586]], "species": ["S", "S", "S", "S", "S", "S", "S", "S", "S", "S", "Ti", "Ti", "Ti", "Ti", "Ti", "Ti", "Ti", "Ti", "Ti", "Ti", "S", "S", "S", "S", "S", "S", "S", "S", "S", "S", "Ge", "Ge", "Ge", "Ge", "Ge", "Ge", "Ge", "Ge", "Ge", "Ge", "Ge", "Ge", "Ge", "Ge", "Ge", "Ge", "Ge", "Ge", "Ge", "Ge", "Ge", "Ge", "Ge", "Ge", "Ge", "Ge", "Ge", "Ge", "Ge", "Ge", "Ge", "Ge", "Ge", "Ge", "Ge", "Ge", "Ge", "Ge", "Ge", "Ge", "Ge", "Ge", "Ge", "Ge", "Ge", "Ge", "Ge", "Ge", "Ge", "Ge", "Ge", "Ge", "Ge", "Ge", "Ge", "Ge", "Ge", "Ge", "Ge", "Ge", "Ge", "Ge", "Ge", "Ge", "Ge", "Ge", "Ge", "Ge", "Ge", "Ge", "Ge", "Ge", "Ge", "Ge", "Ge", "Ge", "Ge", "Ge", "Ge", "Ge", "Ge", "Ge", "Ge", "Ge", "Ge", "Ge", "Ge", "Ge", "Ge", "Ge", "Ge", "Ge", "Ge", "Ge", "Ge", "Ge", "Ge", "Ge", "Ge", "Ge", "Ge", "Ge", "Ge", "Ge", "S", "S", "S", "S", "S", "S", "S", "S", "S", "S", "Ti", "Ti", "Ti", "Ti", "Ti", "Ti", "Ti", "Ti", "Ti", "Ti", "S", "S", "S", "S", "S", "S", "S", "S", "S", "S", "Ti", "Ti", "Ti", "Ti", "Ti", "Ti", "Ti", "Ti", "Ti", "Ti", "S", "S", "S", "S", "S", "S", "S", "S", "S", "S", "Ti", "Ti", "Ti", "Ti", "Ti", "Ti", "Ti", "Ti", "Ti", "Ti", "S", "S", "S", "S", "S", "S", "S", "S", "S", "S", "Ti", "Ti", "Ti", "Ti", "Ti", "Ti", "Ti", "Ti", "Ti", "Ti"], "cartesian_positions_angstrom": [[-16.011, 0.233, -17.573], [-14.386, 3.06, -17.56], [-1.582, 3.058, -17.555], [-12.772, 0.216, -17.508], [-3.193, 0.216, -17.502], [-11.182, 3.046, -17.454], [-4.783, 3.048, -17.448], [-7.985, 3.061, -17.392], [-9.587, 0.229, -17.394], [-6.382, 0.231, -17.391], [-16.012, 4.033, -15.968], [-14.387, 1.192, -15.929], [-1.578, 1.183, -15.918], [-12.811, 3.995, -15.855], [-3.147, 3.995, -15.841], [-11.235, 1.174, -15.759], [-9.631, 4.004, -15.737], [-6.342, 4.005, -15.734], [-4.73, 1.175, -15.751], [-7.988, 1.193, -15.697], [-16.006, 2.148, -14.55], [-14.461, 5.011, -14.501], [-1.49, 5.008, -14.48], [-12.94, 2.148, -14.365], [-3.025, 2.144, -14.352], [-11.298, 4.96, -14.303], [-4.675, 4.957, -14.299], [-7.989, 4.948, -14.274], [-9.662, 2.13, -14.255], [-6.314, 2.129, -14.254], [-0.012, 4.278, -12.277], [-13.951, 2.857, -12.162], [-2.094, 2.843, -12.134], [-11.944, 4.292, -12.04], [-4.089, 4.286, -12.032], [-9.977, 2.837, -11.985], [-6.056, 2.839, -11.98], [-8.016, 4.276, -11.98], [0.0, 5.647, -10.155], [-14.03, 1.416, -10.121], [-2.02, 1.408, -10.103], [-12.009, 0.026, -10.03], [-4.037, 5.696, -10.021], [-10.007, 1.408, -9.995], [-6.032, 1.408, -9.994], [-8.02, 5.69, -9.986], [-14.061, 2.815, -8.067], [-1.983, 2.818, -8.061], [0.006, 4.285, -8.073], [-12.056, 4.256, -8.034], [-3.991, 4.252, -8.029], [-10.038, 2.85, -8.013], [-6.009, 2.848, -8.012], [-8.023, 4.248, -8.008], [-14.047, 1.419, -6.02], [-10.033, 1.419, -6.02], [-6.02, 1.419, -6.02], [-2.007, 1.419, -6.02], [-12.04, 0.0, -6.02], [-8.027, 0.0, -6.02], [-4.013, 0.0, -6.02], [0.0, 0.0, -6.02], [-12.04, 4.257, -4.013], [-8.027, 4.257, -4.013], [-4.013, 4.257, -4.013], [0.0, 4.257, -4.013], [-10.033, 2.838, -4.013], [-6.02, 2.838, -4.013], [-2.007, 2.838, -4.013], [-14.047, 2.838, -4.013], [-10.033, 1.419, -2.007], [-6.02, 1.419, -2.007], [-2.007, 1.419, -2.007], [-14.047, 1.419, -2.007], [-8.027, 0.0, -2.007], [-4.013, 0.0, -2.007], [0.0, 0.0, -2.007], [-12.04, 0.0, -2.007], [-8.027, 4.257, 0.0], [-4.013, 4.257, 0.0], [0.0, 4.257, 0.0], [-12.04, 4.257, 0.0], [-6.02, 2.838, 0.0], [-2.007, 2.838, 0.0], [-14.047, 2.838, 0.0], [-10.033, 2.838, 0.0], [-6.02, 1.419, 2.007], [-2.007, 1.419, 2.007], [-14.047, 1.419, 2.007], [-10.033, 1.419, 2.007], [-4.013, 0.0, 2.007], [0.0, 0.0, 2.007], [-12.04, 0.0, 2.007], [-8.027, 0.0, 2.007], [-4.013, 4.257, 4.013], [0.0, 4.257, 4.013], [-12.04, 4.257, 4.013], [-8.027, 4.257, 4.013], [-2.007, 2.838, 4.013], [-14.047, 2.838, 4.013], [-10.033, 2.838, 4.013], [-6.02, 2.838, 4.013], [-2.007, 1.419, 6.02], [-14.047, 1.419, 6.02], [-10.033, 1.419, 6.02], [-6.02, 1.419, 6.02], [0.0, 0.0, 6.02], [-12.04, 0.0, 6.02], [-8.027, 0.0, 6.02], [-4.013, 0.0, 6.02], [-12.047, 4.248, 8.013], [-8.019, 4.244, 8.016], [-10.034, 2.845, 8.009], [-14.065, 2.844, 8.027], [-6.001, 2.835, 8.038], [-0.021, 4.273, 8.058], [-3.998, 4.28, 8.07], [-2.012, 2.81, 8.071], [-12.029, 5.69, 9.992], [-10.042, 1.405, 9.991], [-8.057, 5.683, 9.999], [-14.022, 1.405, 10.022], [-6.053, 1.389, 10.038], [-16.038, 0.02, 10.089], [-4.028, 5.673, 10.13], [-2.006, 1.449, 10.154], [-12.003, 4.262, 11.98], [-10.044, 2.826, 11.985], [-8.08, 4.259, 11.992], [-13.972, 2.82, 12.028], [-6.115, 2.8, 12.053], [-15.963, 4.266, 12.119], [-4.104, 4.235, 12.184], [-1.97, 2.823, 12.271], [-11.781, 4.964, 14.257], [-8.431, 4.962, 14.262], [-10.11, 2.145, 14.281], [-13.426, 2.139, 14.3], [-6.803, 2.131, 14.318], [-15.079, 4.951, 14.346], [-5.166, 4.943, 14.386], [-0.572, 2.087, 14.472], [-3.658, 2.078, 14.526], [-2.107, 4.941, 14.556], [-10.112, 0.224, 15.706], [-13.373, 0.241, 15.752], [-11.759, 3.086, 15.742], [-8.472, 3.09, 15.752], [-6.875, 0.244, 15.778], [-14.962, 3.098, 15.839], [-5.303, 3.099, 15.878], [-0.474, 0.237, 15.916], [-3.72, 0.215, 15.949], [-2.091, 3.058, 15.976], [-11.723, 1.184, 17.396], [-8.519, 1.189, 17.408], [-10.121, 4.032, 17.401], [-13.324, 4.043, 17.448], [-6.926, 4.048, 17.471], [-14.912, 1.2, 17.501], [-5.334, 1.198, 17.522], [-0.47, 4.035, 17.556], [-3.718, 4.027, 17.571], [-2.091, 1.181, 17.579], [-2.092, 3.08, 19.125], [-0.459, 0.244, 19.115], [-5.344, 3.079, 19.098], [-3.726, 0.244, 19.12], [-8.535, 3.064, 19.031], [-6.946, 0.24, 19.065], [-11.71, 3.062, 19.021], [-10.121, 0.23, 19.015], [-14.9, 3.078, 19.085], [-13.298, 0.236, 19.05], [-0.482, 2.125, 20.707], [-14.92, 4.957, 20.696], [-3.715, 2.124, 20.708], [-2.099, 4.965, 20.709], [-6.928, 2.112, 20.687], [-5.325, 4.957, 20.7], [-10.119, 2.104, 20.66], [-8.525, 4.944, 20.668], [-13.313, 2.112, 20.68], [-11.712, 4.943, 20.663], [-2.108, 3.081, 22.317], [-0.499, 0.241, 22.308], [-5.31, 3.078, 22.312], [-3.711, 0.242, 22.319], [-8.511, 3.073, 22.286], [-6.91, 0.238, 22.299], [-11.713, 3.07, 22.278], [-10.11, 0.232, 22.277], [-14.936, 3.075, 22.297], [-13.321, 0.234, 22.286], [-0.509, 4.037, 23.913], [-14.954, 1.191, 23.897], [-3.704, 4.045, 23.936], [-2.11, 1.206, 23.93], [-6.894, 4.038, 23.911], [-5.297, 1.206, 23.929], [-10.106, 4.025, 23.887], [-8.496, 1.193, 23.896], [-13.338, 4.023, 23.887], [-11.72, 1.184, 23.885], [-2.112, 3.087, 25.574], [-0.523, 0.238, 25.543], [-5.288, 3.087, 25.571], [-3.701, 0.246, 25.584], [-8.476, 3.071, 25.503], [-6.875, 0.236, 25.538], [-11.724, 3.068, 25.47], [-10.091, 0.23, 25.478], [-14.973, 3.071, 25.507], [-13.358, 0.23, 25.48]]}, "structure_relaxed_in_r2scan": {"lattice_angstrom": [[0.0, 5.676, 0.0], [-16.053, 0.0, 0.0], [4.28, -0.934, 44.534]], "species": ["S", "S", "S", "S", "S", "S", "S", "S", "S", "S", "Ti", "Ti", "Ti", "Ti", "Ti", "Ti", "Ti", "Ti", "Ti", "Ti", "S", "S", "S", "S", "S", "S", "S", "S", "S", "S", "Ge", "Ge", "Ge", "Ge", "Ge", "Ge", "Ge", "Ge", "Ge", "Ge", "Ge", "Ge", "Ge", "Ge", "Ge", "Ge", "Ge", "Ge", "Ge", "Ge", "Ge", "Ge", "Ge", "Ge", "Ge", "Ge", "Ge", "Ge", "Ge", "Ge", "Ge", "Ge", "Ge", "Ge", "Ge", "Ge", "Ge", "Ge", "Ge", "Ge", "Ge", "Ge", "Ge", "Ge", "Ge", "Ge", "Ge", "Ge", "Ge", "Ge", "Ge", "Ge", "Ge", "Ge", "Ge", "Ge", "Ge", "Ge", "Ge", "Ge", "Ge", "Ge", "Ge", "Ge", "Ge", "Ge", "Ge", "Ge", "Ge", "Ge", "Ge", "Ge", "Ge", "Ge", "Ge", "Ge", "Ge", "Ge", "Ge", "Ge", "Ge", "Ge", "Ge", "Ge", "Ge", "Ge", "Ge", "Ge", "Ge", "Ge", "Ge", "Ge", "Ge", "Ge", "Ge", "Ge", "Ge", "Ge", "Ge", "Ge", "Ge", "Ge", "Ge", "Ge", "S", "S", "S", "S", "S", "S", "S", "S", "S", "S", "Ti", "Ti", "Ti", "Ti", "Ti", "Ti", "Ti", "Ti", "Ti", "Ti", "S", "S", "S", "S", "S", "S", "S", "S", "S", "S", "Ti", "Ti", "Ti", "Ti", "Ti", "Ti", "Ti", "Ti", "Ti", "Ti", "S", "S", "S", "S", "S", "S", "S", "S", "S", "S", "Ti", "Ti", "Ti", "Ti", "Ti", "Ti", "Ti", "Ti", "Ti", "Ti", "S", "S", "S", "S", "S", "S", "S", "S", "S", "S", "Ti", "Ti", "Ti", "Ti", "Ti", "Ti", "Ti", "Ti", "Ti", "Ti"], "cartesian_positions_angstrom": [[-16.008, 0.201, -17.532], [-14.402, 3.052, -17.522], [-1.562, 3.054, -17.515], [-12.794, 0.211, -17.478], [-3.173, 0.214, -17.466], [-11.198, 3.05, -17.421], [-4.77, 3.054, -17.412], [-7.987, 3.065, -17.364], [-9.596, 0.229, -17.368], [-6.376, 0.231, -17.364], [-16.004, 4.012, -15.904], [-14.407, 1.173, -15.908], [-1.553, 1.171, -15.893], [-12.836, 3.995, -15.837], [-3.125, 3.993, -15.817], [-11.253, 1.175, -15.725], [-9.636, 4.008, -15.713], [-6.343, 4.011, -15.709], [-4.718, 1.178, -15.714], [-7.988, 1.201, -15.67], [-16.001, 2.108, -14.459], [-14.459, 5.008, -14.42], [-1.491, 5.005, -14.409], [-12.964, 2.134, -14.324], [-3.004, 2.132, -14.304], [-11.322, 4.957, -14.271], [-4.656, 4.955, -14.267], [-7.993, 4.95, -14.245], [-9.676, 2.136, -14.225], [-6.309, 2.137, -14.222], [-0.016, 4.297, -12.274], [-13.959, 2.879, -12.146], [-2.101, 2.874, -12.108], [-11.919, 4.256, -12.017], [-4.127, 4.256, -12.004], [-9.955, 2.828, -11.956], [-6.083, 2.825, -11.95], [-8.017, 4.269, -11.951], [-0.006, 5.646, -10.154], [-14.044, 1.409, -10.136], [-2.017, 1.403, -10.112], [-12.015, 0.027, -10.043], [-4.039, 5.698, -10.031], [-10.015, 1.401, -9.983], [-6.036, 1.4, -9.978], [-8.025, 5.692, -9.977], [-14.062, 2.819, -8.081], [-1.989, 2.826, -8.072], [0.003, 4.286, -8.076], [-12.057, 4.254, -8.044], [-3.997, 4.251, -8.036], [-10.041, 2.856, -8.014], [-6.012, 2.856, -8.011], [-8.026, 4.242, -8.006], [-14.047, 1.419, -6.02], [-10.033, 1.419, -6.02], [-6.02, 1.419, -6.02], [-2.007, 1.419, -6.02], [-12.04, 0.0, -6.02], [-8.027, 0.0, -6.02], [-4.013, 0.0, -6.02], [0.0, 0.0, -6.02], [-12.04, 4.257, -4.013], [-8.027, 4.257, -4.013], [-4.013, 4.257, -4.013], [0.0, 4.257, -4.013], [-10.033, 2.838, -4.013], [-6.02, 2.838, -4.013], [-2.007, 2.838, -4.013], [-14.047, 2.838, -4.013], [-10.033, 1.419, -2.007], [-6.02, 1.419, -2.007], [-2.007, 1.419, -2.007], [-14.047, 1.419, -2.007], [-8.027, 0.0, -2.007], [-4.013, 0.0, -2.007], [0.0, 0.0, -2.007], [-12.04, 0.0, -2.007], [-8.027, 4.257, 0.0], [-4.013, 4.257, 0.0], [0.0, 4.257, 0.0], [-12.04, 4.257, 0.0], [-6.02, 2.838, 0.0], [-2.007, 2.838, 0.0], [-14.047, 2.838, 0.0], [-10.033, 2.838, 0.0], [-6.02, 1.419, 2.007], [-2.007, 1.419, 2.007], [-14.047, 1.419, 2.007], [-10.033, 1.419, 2.007], [-4.013, 0.0, 2.007], [0.0, 0.0, 2.007], [-12.04, 0.0, 2.007], [-8.027, 0.0, 2.007], [-4.013, 4.257, 4.013], [0.0, 4.257, 4.013], [-12.04, 4.257, 4.013], [-8.027, 4.257, 4.013], [-2.007, 2.838, 4.013], [-14.047, 2.838, 4.013], [-10.033, 2.838, 4.013], [-6.02, 2.838, 4.013], [-2.007, 1.419, 6.02], [-14.047, 1.419, 6.02], [-10.033, 1.419, 6.02], [-6.02, 1.419, 6.02], [0.0, 0.0, 6.02], [-12.04, 0.0, 6.02], [-8.027, 0.0, 6.02], [-4.013, 0.0, 6.02], [-12.046, 4.239, 8.013], [-8.017, 4.239, 8.02], [-10.032, 2.851, 8.01], [-14.06, 2.843, 8.036], [-6.002, 2.836, 8.052], [-0.016, 4.264, 8.069], [-3.999, 4.278, 8.088], [-2.012, 2.808, 8.079], [-12.026, 5.694, 9.983], [-10.037, 1.403, 9.986], [-8.047, 5.691, 9.995], [-14.021, 1.398, 10.031], [-6.043, 1.39, 10.06], [-16.038, 0.013, 10.103], [-4.013, 5.676, 10.157], [-1.994, 1.442, 10.156], [-11.984, 4.271, 11.961], [-10.052, 2.825, 11.964], [-8.111, 4.264, 11.974], [-13.936, 2.837, 12.008], [-6.142, 2.836, 12.039], [-15.954, 4.224, 12.1], [-4.093, 4.212, 12.185], [-1.971, 2.799, 12.268], [-11.791, 4.955, 14.24], [-8.425, 4.957, 14.246], [-10.107, 2.143, 14.262], [-13.448, 2.14, 14.281], [-6.782, 2.134, 14.294], [-15.105, 4.963, 14.314], [-5.15, 4.956, 14.361], [-0.579, 2.093, 14.422], [-3.661, 2.086, 14.447], [-2.121, 4.984, 14.475], [-10.117, 0.217, 15.69], [-13.388, 0.238, 15.726], [-11.76, 3.079, 15.726], [-8.468, 3.085, 15.735], [-6.858, 0.244, 15.755], [-14.989, 3.099, 15.823], [-5.28, 3.095, 15.87], [-0.51, 0.248, 15.902], [-3.706, 0.242, 15.936], [-2.111, 3.082, 15.923], [-11.733, 1.183, 17.383], [-8.514, 1.188, 17.395], [-10.122, 4.026, 17.386], [-13.339, 4.036, 17.427], [-6.913, 4.041, 17.451], [-14.937, 1.201, 17.48], [-5.316, 1.204, 17.509], [-0.496, 4.039, 17.532], [-3.708, 4.039, 17.55], [-2.101, 1.214, 17.555], [-2.102, 3.105, 19.119], [-0.493, 0.245, 19.087], [-5.325, 3.083, 19.071], [-3.71, 0.252, 19.106], [-8.526, 3.065, 19.0], [-6.936, 0.239, 19.032], [-11.722, 3.063, 18.989], [-10.124, 0.235, 18.981], [-14.928, 3.076, 19.049], [-13.315, 0.238, 19.013], [-0.49, 2.132, 20.703], [-14.932, 4.965, 20.675], [-3.717, 2.134, 20.714], [-2.104, 4.974, 20.72], [-6.924, 2.122, 20.67], [-5.323, 4.967, 20.695], [-10.119, 2.119, 20.634], [-8.523, 4.956, 20.645], [-13.324, 2.122, 20.655], [-11.718, 4.958, 20.637], [-2.108, 3.08, 22.314], [-0.491, 0.244, 22.302], [-5.318, 3.081, 22.303], [-3.72, 0.248, 22.318], [-8.513, 3.074, 22.261], [-6.916, 0.24, 22.282], [-11.719, 3.076, 22.246], [-10.109, 0.232, 22.245], [-14.941, 3.078, 22.279], [-13.337, 0.235, 22.256], [-0.505, 4.033, 23.903], [-14.95, 1.19, 23.882], [-3.711, 4.037, 23.927], [-2.111, 1.198, 23.922], [-6.907, 4.034, 23.894], [-5.308, 1.2, 23.919], [-10.112, 4.023, 23.849], [-8.506, 1.19, 23.871], [-13.338, 4.024, 23.855], [-11.724, 1.182, 23.84], [-2.108, 3.093, 25.567], [-0.516, 0.243, 25.541], [-5.305, 3.093, 25.563], [-3.706, 0.246, 25.578], [-8.504, 3.074, 25.493], [-6.895, 0.241, 25.532], [-11.726, 3.052, 25.44], [-10.119, 0.231, 25.458], [-14.954, 3.079, 25.504], [-13.335, 0.235, 25.467]]}}], "notes_on_the_results": {"notes": ["at electron barriers under 0.28 eV the Fermi level is inside r²SCAN's own conduction band, whose electrons may hold the barrier up", "at hole barriers under 0.02 eV the Fermi level is inside r²SCAN's own valence band, whose holes may hold the barrier up", "the search could add or remove atoms at the chemical potentials given, as if from a reservoir, and the interface energy includes what that gained; had the two crystals been their only source, with pure elements left over, the same cells would give 2.44 J/m², or less if those elements reacted in turn"]}, "run_times": ["structure search with the learned potential PET-MAD, 3 runs (214 to 260 atoms): 844 to 1,084 s each on 16 vCPUs (AMD EPYC).", "r²SCAN relaxation in our DFT code, 3 runs (214 to 260 atoms): 195 to 462 s each on 60 vCPUs (AMD EPYC, Intel Xeon).", "r²SCAN single point in our DFT code (228 atoms): 416 s on 60 vCPUs (AMD EPYC).", "r²SCAN single point in our DFT code, 2 runs (214 to 260 atoms): 190 to 384 s each on 60 vCPUs (AMD EPYC)."]}